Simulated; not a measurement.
{"material": "amorphous SiO₂/largely crystalline HfO₂ with an oxide layer of 50% Ac and 50% P", "family": "dipole layers between amorphous silica and largely crystalline hafnia", "design": {"dopant": "P", "codopant": "Ac", "share": 50}, "added_cations_1e14_per_cm2": {"Ac": 3.63, "P": 3.63}, "method": "Learned potentials made this structure. NEP89 quenched the two films, and PET-MAD relaxed them, and then, with every mass set to 25 u, melted the middle of the stack at 5000 K, held it at 3200 K for 4.5 ps, cooled it to 1400 K in 9 ps and then to 100 K, and relaxed it. r²SCAN at 500 eV (PAW, Γ point, dipole correction) then relaxed it for up to 12 steps, towards 0.12 eV/Å. Atoms tagged 0 stayed where the potentials put them, and those tagged 2 moved as one body. The undoped stacks' and crystalline oxides' values were calculated beforehand in the DFT code, with the same PAW files. A threshold shift is the vacuum step of a blank, which is the same stack with a layer of HfO₂, less this stack's. In trials with P alone, no chain of bonds joined the silica to the hafnia in 3 of 16 cells. The shift of such a cell is that of two separate faces with the oxide between them, and not of a bonded gate stack.", "check_against_measurements": "This method missed its check: for six elements, differences between mean shifts were 0.32 V off, where 0.25 was allowed and predicting no change gives 0.44. That supports a large change's direction, and not its size. The other quantities are unchecked. No measured shift was compared for Ac. No measured shift was compared for P.", "limits": "There is no silicon channel, gate metal or fixed charge, and the layer was put at the interface by hand. The potentials have no explicit long-range electrostatics. PET-MAD's energies favour large dipoles more than r²SCAN's do, so it probably exaggerates differences between layers. The slab's free faces can set its gap. The melt's height is fixed by an assumed volume for each oxide, which the added thickness mostly repeats.", "note": "This is one small glass. Its step scatters from glass to glass by 0.6 to 1.2 V, depending on the layer, so only the mean of many is a prediction. A state's shares are as the DFT code divides it among the atoms, and another division would give other shares.", "zero_of_the_shifts": "The blank only adds HfO₂ to HfO₂, which should shift nothing, yet its vacuum step lies 0.26 ± 0.05 V from that of the stack with no layer, for an unknown cause. So the zero of these shifts is unsure by about that much, and those from the blank were mostly more negative than the measured ones.", "threshold_shift_of_all_cells_V": {"mean": -0.328, "standard_error": 0.091, "cells": 127, "mean_from_the_stack_with_no_layer": -0.067}, "r2SCAN": {"vacuum_step_hafnia_less_silica_eV": -0.859, "slab_gap_eV": 4.219, "highest_filled_state_shares": {"O": 0.9, "Si": 0.0, "Hf": 0.01, "P": 0.01, "Ac": 0.08}, "lowest_empty_state_shares": {"O": 0.4, "Si": 0.0, "Hf": 0.6, "P": 0.0, "Ac": 0.0}, "threshold_shift_V": -0.831, "largest_force_left_eV_per_angstrom": 0.072, "dopants": {"Ac": {"effective_coordination_number": 5.66, "oxygen_bond_angstrom": 2.522, "share_of_its_oxygens_on_Si": 0.17, "share_of_its_oxygens_on_Hf": 0.39}, "P": {"effective_coordination_number": 3.96, "oxygen_bond_angstrom": 1.539, "share_of_its_oxygens_on_Si": 0.12, "share_of_its_oxygens_on_Hf": 0.38}}, "Si_O_Si_bridges": 46, "oxygens_on_one_Si": 4, "O_O_bonds": 0}, "structure_from_the_learned_potentials": {"cell_angstrom": [10.5, 10.5, 30.0], "elements": "O O O O O O O O O Si O O Si Si O Si Si Si O O O O O O O Si O O O O O Si O O O O O O O O O O Si Si Si O Si O O O Si O O O Si Si O O Si Si Si O Si O Si Si O O Si O Si Si O Hf O O O O O O O Hf Hf O O O Hf Hf O Hf O O O Hf Hf O Hf O O O Hf O O O O O O Hf O O O O Hf O O Hf O Hf Hf O O O O Hf O Hf O O O O O Hf O Hf Hf O Hf Hf O Hf O Hf O O P O O O O Ac P O O P O Ac O O O O O P O Ac O O O Ac", "tags": "100100010010101110101101110110001101111000110010000000101110111110110000222121121221112121122211111112121211212221111122122112111222221221222122111111111111111111111111", "positions_angstrom": [[2.265, 1.832, 10.812], [7.977, 2.748, 6.883], [0.426, 9.484, 7.465], [2.396, 8.636, 12.244], [2.584, 2.646, 5.755], [4.185, 0.449, 6.216], [9.515, 9.741, 5.278], [1.381, 5.501, 9.77], [2.039, 4.202, 7.782], [7.746, 1.691, 8.078], [10.364, 9.544, 12.12], [6.371, 1.012, 7.622], [2.455, 0.833, 9.509], [0.568, 9.525, 5.839], [6.169, 4.059, 13.484], [5.396, 5.346, 9.74], [0.064, 6.048, 10.568], [9.56, 9.828, 8.253], [6.333, 10.391, 10.308], [1.297, 8.131, 5.341], [8.991, 6.054, 10.023], [4.075, 0.756, 9.49], [8.597, 4.931, 5.641], [7.799, 8.421, 11.682], [7.536, 2.149, 9.629], [2.888, 1.593, 12.332], [0.085, 3.268, 6.253], [6.786, 6.507, 13.078], [5.976, 6.708, 10.527], [8.351, 9.051, 7.497], [9.152, 0.88, 8.083], [5.559, 10.349, 6.874], [3.969, 2.776, 12.746], [0.528, 7.574, 10.741], [2.138, 6.81, 7.517], [1.647, 9.985, 10.051], [9.366, 9.435, 9.793], [6.296, 2.063, 11.947], [1.753, 4.68, 13.663], [9.245, 4.48, 8.225], [2.243, 1.184, 7.908], [7.773, 6.522, 7.592], [6.449, 7.532, 11.894], [3.9, 9.152, 11.972], [9.147, 3.828, 6.717], [1.614, 5.299, 5.458], [5.373, 3.378, 12.242], [8.038, 7.598, 5.256], [1.598, 0.23, 5.506], [6.657, 4.666, 8.852], [1.607, 3.85, 6.263], [4.051, 5.562, 8.775], [10.165, 6.702, 6.621], [6.602, 9.758, 5.735], [7.114, 1.201, 10.86], [1.216, 6.734, 6.182], [1.866, 1.536, 13.52], [5.25, 8.468, 12.603], [4.983, 9.946, 9.549], [2.69, 1.112, 6.338], [6.374, 5.493, 14.255], [4.181, 8.847, 10.403], [8.931, 9.551, 11.351], [3.921, 0.244, 12.346], [1.128, 8.967, 11.261], [8.066, 5.465, 8.773], [5.105, 4.303, 10.953], [8.324, 0.525, 11.685], [8.619, 6.443, 6.22], [5.19, 9.317, 8.106], [2.451, 5.576, 8.53], [8.099, 9.102, 5.886], [5.507, 3.993, 22.927], [4.038, 7.494, 24.314], [2.742, 2.246, 24.689], [4.517, 7.204, 19.752], [5.184, 9.243, 24.74], [7.099, 5.703, 20.977], [7.131, 4.094, 18.797], [8.037, 3.995, 22.737], [6.967, 7.585, 18.999], [6.624, 5.743, 23.218], [1.373, 2.246, 23.214], [0.137, 2.364, 17.086], [10.099, 7.489, 17.478], [10.42, 5.2, 11.976], [1.374, 9.245, 23.212], [0.387, 5.797, 18.68], [10.435, 2.243, 24.741], [2.548, 0.484, 20.65], [3.954, 9.527, 20.504], [2.743, 9.248, 24.687], [2.741, 5.749, 24.688], [4.037, 0.493, 24.317], [8.143, 3.816, 20.5], [1.422, 2.321, 21.078], [2.835, 3.882, 20.577], [4.244, 9.598, 17.787], [8.857, 8.558, 15.297], [4.58, 4.438, 19.886], [5.494, 9.082, 19.296], [2.788, 7.495, 22.73], [1.511, 9.197, 21.152], [5.182, 5.742, 24.74], [9.912, 5.084, 16.982], [7.992, 5.746, 24.694], [6.933, 2.263, 21.112], [0.397, 2.415, 19.032], [0.257, 3.996, 22.928], [6.779, 9.202, 21.097], [0.258, 7.496, 22.927], [10.436, 9.245, 24.74], [9.288, 7.495, 24.32], [9.224, 9.381, 19.968], [1.123, 0.475, 19.189], [5.88, 5.778, 19.221], [9.926, 4.158, 19.654], [0.3, 9.175, 18.435], [4.036, 3.992, 24.318], [8.038, 0.495, 22.735], [9.72, 6.58, 20.058], [7.994, 2.247, 24.695], [8.039, 7.494, 22.736], [9.306, 6.641, 15.825], [1.946, 5.746, 21.009], [6.625, 2.245, 23.22], [3.721, 1.983, 20.077], [6.47, 0.371, 19.123], [1.554, 7.569, 19.008], [2.787, 0.495, 22.731], [5.509, 0.495, 22.928], [9.29, 0.493, 24.318], [0.259, 0.495, 22.924], [1.373, 5.746, 23.214], [2.74, 7.638, 20.61], [5.184, 2.244, 24.744], [6.625, 9.244, 23.217], [7.882, 0.466, 20.527], [5.511, 7.494, 22.926], [9.287, 3.994, 24.321], [7.993, 9.247, 24.692], [8.245, 7.652, 20.595], [2.785, 3.995, 22.733], [10.435, 5.745, 24.742], [8.44, 9.854, 16.042], [9.962, 3.848, 14.127], [1.823, 9.593, 17.001], [9.058, 1.876, 19.738], [7.595, 5.482, 15.329], [5.216, 2.402, 18.241], [4.17, 5.311, 16.231], [4.121, 3.766, 16.132], [1.787, 4.024, 18.835], [3.205, 10.215, 16.801], [5.205, 5.633, 17.333], [5.89, 0.49, 14.691], [6.953, 9.672, 16.403], [4.923, 5.854, 14.918], [3.784, 10.054, 15.394], [2.807, 5.874, 16.389], [3.171, 1.248, 17.089], [0.296, 4.984, 13.493], [6.4, 2.123, 16.157], [8.572, 3.078, 16.112], [10.388, 6.315, 14.197], [8.503, 0.578, 15.094], [9.354, 10.094, 17.254], [1.899, 2.904, 15.429]]}, "structure_after_r2SCAN": {"cell_angstrom": [10.5, 10.5, 30.0], "elements": "O O O O O O O O O Si O O Si Si O Si Si Si O O O O O O O Si O O O O O Si O O O O O O O O O O Si Si Si O Si O O O Si O O O Si Si O O Si Si Si O Si O Si Si O O Si O Si Si O Hf O O O O O O O Hf Hf O O O Hf Hf O Hf O O O Hf Hf O Hf O O O Hf O O O O O O Hf O O O O Hf O O Hf O Hf Hf O O O O Hf O Hf O O O O O Hf O Hf Hf O Hf Hf O Hf O Hf O O P O O O O Ac P O O P O Ac O O O O O P O Ac O O O Ac", "tags": "100100010010101110101101110110001101111000110010000000101110111110110000222121121221112121122211111112121211212221111122122112111222221221222122111111111111111111111111", "positions_angstrom": [[2.245, 1.869, 10.77], [7.977, 2.748, 6.883], [0.426, 9.484, 7.465], [2.367, 8.556, 12.208], [2.584, 2.646, 5.755], [4.185, 0.449, 6.216], [9.515, 9.741, 5.278], [1.376, 5.519, 9.737], [2.039, 4.202, 7.782], [7.746, 1.691, 8.078], [10.354, 9.524, 12.116], [6.371, 1.012, 7.622], [2.449, 0.84, 9.512], [0.568, 9.525, 5.839], [6.19, 4.004, 13.38], [5.391, 5.336, 9.732], [0.041, 6.08, 10.482], [9.56, 9.828, 8.253], [6.335, 10.368, 10.271], [1.297, 8.131, 5.341], [8.97, 6.14, 9.955], [4.069, 0.748, 9.477], [8.597, 4.931, 5.641], [7.78, 8.44, 11.649], [7.525, 2.162, 9.614], [2.821, 1.594, 12.308], [0.085, 3.268, 6.253], [6.797, 6.474, 12.977], [5.96, 6.711, 10.482], [8.351, 9.051, 7.497], [9.152, 0.88, 8.083], [5.559, 10.349, 6.874], [3.943, 2.736, 12.724], [0.51, 7.594, 10.667], [2.138, 6.81, 7.517], [1.64, 9.998, 10.058], [9.366, 9.434, 9.783], [6.227, 1.996, 11.884], [1.747, 4.594, 13.339], [9.245, 4.48, 8.225], [2.243, 1.184, 7.908], [7.773, 6.522, 7.592], [6.443, 7.537, 11.842], [3.848, 9.115, 11.946], [9.147, 3.828, 6.717], [1.614, 5.299, 5.458], [5.333, 3.323, 12.19], [8.038, 7.598, 5.256], [1.598, 0.23, 5.506], [6.657, 4.666, 8.852], [1.607, 3.85, 6.263], [4.051, 5.562, 8.775], [10.165, 6.702, 6.621], [6.602, 9.758, 5.735], [7.108, 1.182, 10.825], [1.216, 6.734, 6.182], [1.801, 1.52, 13.483], [5.235, 8.463, 12.551], [4.964, 9.931, 9.552], [2.69, 1.112, 6.338], [6.319, 5.453, 14.122], [4.148, 8.824, 10.372], [8.93, 9.559, 11.344], [3.839, 0.219, 12.255], [1.111, 8.958, 11.251], [8.066, 5.465, 8.773], [5.077, 4.273, 10.914], [8.339, 0.543, 11.63], [8.619, 6.443, 6.22], [5.19, 9.317, 8.106], [2.451, 5.576, 8.53], [8.099, 9.102, 5.886], [5.302, 3.895, 22.536], [3.833, 7.396, 23.923], [2.537, 2.149, 24.298], [4.415, 7.118, 19.584], [4.979, 9.145, 24.348], [6.898, 5.603, 20.622], [6.93, 4.057, 18.422], [7.832, 3.897, 22.346], [6.818, 7.475, 18.627], [6.419, 5.645, 22.826], [1.168, 2.149, 22.823], [-0.028, 2.196, 16.781], [9.839, 7.344, 17.271], [10.331, 5.136, 11.78], [1.17, 9.147, 22.821], [0.238, 5.69, 18.421], [10.231, 2.145, 24.35], [2.34, 0.386, 20.26], [3.724, 9.458, 20.009], [2.538, 9.15, 24.295], [2.536, 5.652, 24.297], [3.833, 0.396, 23.926], [7.92, 3.724, 20.123], [1.202, 2.222, 20.706], [2.645, 3.776, 20.176], [4.115, 9.397, 17.333], [8.855, 8.36, 14.93], [4.344, 4.365, 19.412], [5.319, 8.94, 18.87], [2.583, 7.397, 22.338], [1.307, 9.093, 20.763], [4.978, 5.645, 24.348], [9.982, 4.922, 16.647], [7.787, 5.648, 24.302], [6.702, 2.16, 20.715], [0.157, 2.311, 18.709], [0.052, 3.898, 22.536], [6.571, 9.106, 20.725], [0.054, 7.398, 22.535], [10.231, 9.147, 24.348], [9.084, 7.397, 23.928], [9.032, 9.308, 19.616], [0.922, 0.39, 18.821], [5.697, 5.701, 18.863], [9.734, 4.079, 19.373], [0.133, 9.072, 18.077], [3.832, 3.895, 23.926], [7.833, 0.397, 22.344], [9.577, 6.518, 19.802], [7.789, 2.149, 24.303], [7.834, 7.396, 22.344], [9.254, 6.459, 15.574], [1.727, 5.646, 20.59], [6.42, 2.148, 22.828], [3.505, 1.9, 19.726], [6.317, 0.198, 18.721], [1.436, 7.456, 18.604], [2.582, 0.398, 22.34], [5.305, 0.398, 22.536], [9.085, 0.396, 23.927], [0.054, 0.397, 22.532], [1.168, 5.649, 22.822], [2.57, 7.55, 20.227], [4.979, 2.146, 24.353], [6.421, 9.147, 22.826], [7.682, 0.35, 20.141], [5.307, 7.396, 22.535], [9.083, 3.896, 23.93], [7.788, 9.15, 24.301], [8.062, 7.566, 20.22], [2.58, 3.898, 22.342], [10.23, 5.648, 24.351], [8.333, 9.62, 15.65], [9.944, 3.797, 13.876], [1.658, 9.472, 16.678], [8.805, 1.803, 19.344], [7.499, 5.39, 15.224], [5.116, 2.259, 17.934], [4.051, 5.373, 15.968], [4.208, 3.842, 16.076], [1.592, 3.878, 18.447], [3.058, 9.958, 16.316], [4.904, 6.051, 17.044], [5.652, 0.242, 14.494], [6.878, 9.337, 16.057], [4.822, 5.833, 14.633], [3.54, 9.549, 14.938], [2.6, 5.705, 15.93], [3.21, 1.015, 16.434], [0.293, 4.92, 13.263], [6.303, 1.926, 15.886], [8.466, 2.81, 15.632], [10.422, 6.25, 13.971], [8.299, 0.328, 14.687], [9.246, 9.951, 16.85], [1.838, 3.055, 15.372]]}, "run_times": ["melt and quench of 2 cells with the learned potential PET-MAD, 64 runs (168 atoms): 2,144 to 7,727 s each on 4 vCPUs (AMD EPYC, Intel Xeon).", "r²SCAN relaxation, 127 runs (168 atoms): 392 to 2,006 s each on 16 vCPUs (AMD EPYC, Intel Xeon).", "HSE06 single point, 4 runs (168 atoms): 931 to 1,715 s each on 16 vCPUs (AMD EPYC, Intel Xeon)."]}